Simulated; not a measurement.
{"formula": "SrMg2F6", "space_group": "P-31m", "property": "lattice thermal conductivity", "of": {"temperature_K": 300}, "method": {"name": "the phonons' Boltzmann equation with three-phonon, four-phonon and isotope scattering, and wave-like tunnelling between branches, on forces from r²SCAN", "program": "Our DFT code, phono3py 4.13 and FourPhonon 1.3, with our own scripts for the force constants", "known_error": "In our test of r²SCAN near 300 K on 44 crystals that are bonded in three dimensions, it lay typically 13% above single crystals' measured values and 50% above polycrystals', and one in ten was off by a factor of 2."}, "notes": ["The crystal is taken as perfectly ordered, and any mixing of its elements on one kind of site, as in a solid solution, would usually lower the conductivity, and greatly if their masses differ widely.", "The conductivity is a mean over directions, for the perfect lattice as it is at 0 K, whether or not that survives to this temperature.", "The force constants were fitted to the forces in 100 randomly displaced supercells, with Born charges found by perturbation theory in our DFT code with r²SCAN.", "The strongest bonds set the cubic forces' share, which says little of a loosely held atom.", "The carriers' medians are weighted by the heat that each mode carries, and that of the free path needn't be the product of the other two. These medians follow whichever modes still carry the heat, so more scattering can raise them.", "Branches are counted from the lowest at each wavevector.", "The phonons' mesh has 1,331 wavevectors, and a listed mode's share of the heat is that of all its equivalent wavevectors together. The modes nearest Γ also stand for the longer waves that the mesh misses, so their shares, and those of the lowest frequencies, depend on the mesh.", "Tunnelling between branches is in the conductivity, and is left out of the shares of the heat and of the medians.", "Wavevectors q are in the reciprocal axes of the conventional cell.", "The remaining notes are on the crystal's structure and ground state.", "The gap of a halide in r²SCAN is typically 25 to 35% too narrow, by our tests."], "structure": {"cell": {"a": 5.227, "c": 5.181}, "sites": [["Sr", "1a", 0, 0, 0], ["Mg", "2d", "1/3", "2/3", 0.5], ["F", "6k", 0.3681, 0, 0.2904]], "relaxed_in": "r²SCAN", "starting_structure": "a calculated one from the Alexandria database"}, "values": {"conductivity_W_per_m_K": 5.4, "conductivity_by_axis_W_per_m_K": {"a": 6.0, "b": 6.0, "c": 4.3}, "isotopically_pure_conductivity_W_per_m_K": 5.4, "conductivity_in_100_nm_grains_W_per_m_K": 4.1, "conductivity_by_axis_within_one_100_nm_grain_W_per_m_K": {"a": 4.5, "b": 4.5, "c": 3.3}, "frequency_below_which_heat_is_carried_in_100_nm_grains_cm-1": {"50%": 79, "90%": 238}, "percent_of_heat_by_the_lowest_three_branches_in_100_nm_grains": 66, "lattice_thermal_diffusivity_mm2_per_s": 2.1, "isochoric_heat_capacity_MJ_per_m3_K": 2.55, "heat_carriers": {"median_free_path_nm": 20, "median_speed_km_per_s": 3.1, "median_lifetime_ps": 5.9, "percent_of_heat_capacity_that_carries_half_the_heat": 1.4}, "frequency_below_which_heat_is_carried_cm-1": {"50%": 68, "90%": 209}, "percent_of_heat_by_frequency_cm-1": {"0 to 50": 34, "50 to 100": 39, "100 to 150": 9, "150 to 200": 7, "200 to 250": 5, "250 to 300": 1, "300 to 350": 2, "over 350": 3}, "percent_of_heat_by_branch": {"1": 24, "2": 28, "3": 23, "4": 3, "5": 2, "6": 2, "7 to 27": 19}, "modes_that_carry_the_most_heat": [{"branch": 3, "at": "q = (1/11, 0, 0)", "equivalent_wavevectors": 6, "frequency_cm-1": 40, "speed_km_per_s": 5.9, "lifetime_ps": 30, "percent_of_heat": 6.0}, {"branch": 2, "at": "q = (1/11, 0, 1/11)", "equivalent_wavevectors": 12, "frequency_cm-1": 28, "speed_km_per_s": 4.1, "lifetime_ps": 26, "percent_of_heat": 4.2}, {"branch": 1, "at": "q = (1/11, 0, 1/11)", "equivalent_wavevectors": 12, "frequency_cm-1": 24, "speed_km_per_s": 3.1, "lifetime_ps": 46, "percent_of_heat": 4.2}, {"branch": 3, "at": "q = (1/11, 0, 1/11)", "equivalent_wavevectors": 12, "frequency_cm-1": 53, "speed_km_per_s": 5.9, "lifetime_ps": 10, "percent_of_heat": 3.2}, {"branch": 2, "at": "q = (1/11, 0, 0)", "equivalent_wavevectors": 6, "frequency_cm-1": 27, "speed_km_per_s": 4.0, "lifetime_ps": 31, "percent_of_heat": 2.8}, {"branch": 2, "at": "q = (2/11, 0, 1/11)", "equivalent_wavevectors": 12, "frequency_cm-1": 50, "speed_km_per_s": 4.2, "lifetime_ps": 12, "percent_of_heat": 1.6}, {"branch": 3, "at": "q = (0, 0, 1/11)", "equivalent_wavevectors": 2, "frequency_cm-1": 30, "speed_km_per_s": 5.0, "lifetime_ps": 36, "percent_of_heat": 1.6}, {"branch": 2, "at": "q = (1/11, 0, 2/11)", "equivalent_wavevectors": 12, "frequency_cm-1": 47, "speed_km_per_s": 4.2, "lifetime_ps": 10, "percent_of_heat": 1.4}], "heat_capacity_weighted_anharmonic_linewidth_percent_of_frequency": 2.3, "cubic_forces_at_classical_thermal_displacements_percent_of_harmonic": 19, "four_phonon_percent_of_heat_carrying_phonons_scattering": 8, "tunnelling_percent_of_conductivity": 7}, "ground_state": {"method": "r²SCAN", "program": "our DFT code", "energy_above_hull_meV_per_atom": 21, "magnetic_order": "none"}, "repeats": [{"of": "the phonons' Boltzmann equation", "report": ["Lattice thermal conductivity at 300 K: 5.54 W/(m K), as a mean over directions. phono3py solved the phonons' Boltzmann equation with three-phonon and isotope scattering, and FourPhonon's rates of four-phonon scattering. The force constants were fitted to the forces of VASP's r²SCAN in 100 randomly displaced supercells, with Born charges found by perturbation theory in our DFT code with r²SCAN. VASP repeated the displaced supercells, on our DFT code's structure, and its restoring forces differ by 1.1%. The whole fit was made again, to its forces alone.", "It is 6.09 in the plane of a and b, and 4.43 along c.", "The heat capacity is 2.54 MJ/(m³ K). In displacements as large as classical thermal motion's, the cubic forces are 19% of the harmonic ones. The strongest bonds set that figure, which says little of a loosely held atom. Over all the modes, most of which carry little heat, the phonons' widths are on average 2.3% of their frequencies. Four-phonon collisions make 7% of the scattering of those that carry the heat.", "Half of the heat is carried by phonons below 69 cm⁻¹, and nine tenths below 210, in a spectrum that reaches 579. Half is carried by free paths of over 20 nm, in modes that hold 1.5% of the heat capacity. Half is carried by phonons that are faster than 3.1 km/s, and half by those that live longer than 6.1 ps. These medians follow whichever modes still carry the heat, so more scattering can raise them.", "It would be 8% higher without four-phonon scattering, the same with one isotope of each element, and the same by relaxation times. Tunnelling between modes gives 7% of it, or 0.39 W/(m K), which is left out of the shares of the heat above. Our own correction for the longest sound waves, which phono3py's mesh samples poorly, gives 10% of it. In grains of 100 nm, whose walls scatter every phonon, it is 4.21 W/(m K), or 76% as much. That includes 0.39 W/(m K) of tunnelling, which was calculated again with the walls' scattering added to the modes' widths. Tunnelling isn't calculated again for the mean values without four-phonon scattering and with one isotope of each element, but is held at 0.39 W/(m K).", "Any Born charges are our DFT code's, and the same programs solved the Boltzmann equation for both."], "run_times": {"this_calculation": ["phono3py and FourPhonon, phonon Boltzmann transport with three-phonon scattering and randomly sampled four-phonon processes, after a fit of force constants to given forces (9 atoms, 1,331 three-phonon q-points): 3.7 min on 16 vCPUs (Intel Xeon)."]}}], "notes_on_the_results": {"notes": ["The conductivity would be 8% higher without four-phonon scattering, and unchanged in the relaxation-time approximation.", "Our own correction for the longest sound waves, which phono3py's mesh samples poorly, gives 10% of the conductivity.", "The grains' walls are taken to scatter every phonon. The conductivity in grains includes 0.39 W/(m K) of tunnelling, which was calculated again with the walls' scattering added to the modes' widths. The values by axis within one grain include tunnelling.", "Tunnelling isn't calculated again for the mean values without four-phonon scattering and with one isotope of each element, but is held at 0.39 W/(m K).", "By the fitted force constants, the lowest optical mode at Γ is 106 cm⁻¹, with 65% of its kinetic energy on F and 35% on Sr; and the lowest mode of the waves that double the cell, at L, is 35 cm⁻¹, moving the atoms mostly perpendicular to c, with 51% of its kinetic energy on Sr, 38% on F and 11% on Mg. Under 40 cm⁻¹ the fit can be off by tens of cm⁻¹, and can hide a weak instability. A mode can be low because its atoms are heavy, so these shares needn't show which atom is held most loosely.", "A separate calculation of its harmonic spectrum, by frozen waves, found no imaginary mode at its own wavevectors."]}, "run_times": {"this_property": ["Our DFT code, r²SCAN single point, 92 runs: from 4 s (27 atoms, 9 k-points) to 75 s (36 atoms, 12 k-points) on 4 vCPUs, summing to 24 min.", "Our DFT code, r²SCAN single point, 12 runs (45 atoms, 12 k-points): 5 to 11 s each on 16 vCPUs, summing to 1.7 min.", "Our DFT code, r²SCAN DFPT permittivity and Born charges with their ground state (9 atoms, 81 k-points, further k-points of its own for the field's response): 9 s on 4 vCPUs (Intel Xeon 6975P-C).", "phono3py and FourPhonon, phonon Boltzmann transport with three-phonon scattering and randomly sampled four-phonon processes, after a fit of force constants to given forces (9 atoms, 1,331 three-phonon q-points): 5.5 min on 16 vCPUs (AMD EPYC)."]}}